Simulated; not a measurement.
{"material": "Fd-3m YRh₂(110) on Im-3m K(110)", "family": "joints between two conductors", "design": {"substrate": "K", "film": "YRh2", "fit": 1}, "method": "One abrupt interface between two stoichiometric slabs in vacuum, at 0 K, with the film strained to the substrate. Each crystal was relaxed beforehand in r²SCAN+rVV10 in VASP. The learned potential PET-MAD ranked its faces and endings, and with D3 chose the arrangement, and but for a ferromagnet set the film's thinning and inner displacements and each slab's far face, which DFT holds as they are. r²SCAN+rVV10 in our DFT code (PAW, 480 eV, dipole correction) relaxed up to 6 Å on each side of the interface, and the same atoms of each slab alone, for up to three pairs of endings. The values are those of the pair with the highest work of separation less what its two cuts cost in the potential.", "check_against_measurements": {"summary": "The works were compared with published values for 30 pairs. The 6 pairs of solid elements, whose values rest on estimated surface energies, were 0.27 J/m² off (root mean square), but the 24 of a metal on a carbide, nitride or boride, mostly measured as liquid drops and then raised by 28% (the median by which the solid metals' calculated surface energies exceed their liquids' measured surface tensions), were 1.3 J/m² too high on average, and their differences hardly beat predicting none (1.15 against 1.26 J/m²). The work functions of 41 faces, nearly all of elements, were 0.31 eV off, and 0.11 eV too low on average. Works between other compounds, and the distance, are unchecked. About a fifth of the library was added after this comparison: most of its magnets, ordered alloys and semimetals, every crystal of over 24 atoms, and those with Pr, Nd or a noble gas.", "properties": {"work of separation": {"bar": "missed, with an error in a change of 1.18 J/m², against a bar of 0.45 and 1.44 for predicting no change", "least_change_taken_as_resolved": "1.45 J/m²"}, "contact potential": {"bar": "missed, with an error in a change of 0.41 eV, against a bar of 0.30 and 0.82 for predicting no change", "least_change_taken_as_resolved": "0.45 eV"}}}, "known_limit": "Where a line on other endings gives only their values, their warnings weren't printed. Such an ending may have a field, charge in its bands, next to no gap or rearranged atoms, as about half of those in a test of junctions did.", "warnings": ["Nothing tests whether the two crystals would react, or whether this interface could be grown. Other faces, endings or oxygen contents can give very different values."], "substrate": {"formula": "K", "space_group": "Im-3m", "lattice_lengths_A": [5.304, 5.304, 5.304], "face": "(110)", "cells_in_the_ending": 1, "outer_planes_before_relaxing": "K, K at 3.8 Å", "bare_work_function_eV": 2.37}, "film": {"formula": "YRh2", "space_group": "Fd-3m", "lattice_lengths_A": [7.482, 7.482, 7.482], "face": "(110)", "cells_in_the_ending": 1, "outer_planes_before_relaxing": "Rh₂, Y₂Rh₂ at 1.3 Å, Rh₂ at 2.6 Å", "bare_work_function_eV": 4.17}, "fit": "1 cell of YRh₂(110) on 2 of K(110), with [1-10] along [001], in 39.8 Å² and 38 atoms; the film is strained by +0.3% and +0.3% in the plane and −0.2% along its normal", "values": {"work_of_separation_J_per_m2": 1.18, "shortest_distance_across_A": 3.31, "contact_potential_eV": 1.8}, "standard_errors": {}, "definitions": {"work_of_separation_J_per_m2": "The energy to part the interface into two relaxed slabs, with the film still strained.", "shortest_distance_across_A": "The shortest distance between an atom of the substrate and one of the film.", "contact_potential_eV": "The film's work function less the substrate's, on the bare faces that join."}, "search": ["the learned potential PET-MAD, with D3's dispersion, relaxed 30 placings of 3 pairs of endings, and has a work of separation of 1.09 J/m² for this one", "YRh₂ ends, before relaxing and in one cell of its face, in Rh₂, Y₂Rh₂ at 1.3 Å, Rh₂ at 2.6 Å"], "other_endings": ["in the same DFT with YRh₂ ending in Rh, Y₂Rh₂ at 1.3 Å, Rh₂ at 2.6 Å, which ranks 0.16 J/m² behind: contact potential +1.63 eV and work of separation 1.00 J/m²", "in the same DFT with YRh₂ ending in Y₂Rh₂, Rh₂ at 1.3 Å, Y₂Rh₂ at 2.6 Å, which ranks 0.23 J/m² behind: contact potential +1.21 eV and work of separation 0.94 J/m²"], "bonding": "shortest distance across 3.31 Å (Rh–K, the film's atom first); contacts within 1.17 times their covalent radii and 0.7 Å of both atoms' shortest: Rh–K 20.1 per nm² at 3.31–3.70 Å, Y–K 5.0 per nm² at 3.53–3.65 Å", "structure": {"cell_A": [[3.062, 4.331, 0.0], [-6.125, 4.331, 0.0], [0.0, 0.0, 38.4]], "symbols": "K K K K K K K K Y Y Rh Rh Rh Rh Y Y Rh Rh Rh Rh Y Y Rh Rh Rh Rh Y Y Rh Rh Rh Rh Y Y Rh Rh Rh Rh", "substrate_atoms": 8, "positions_from_the_learned_potential_A": [[-4.59, 6.49, 6.73], [3.06, 4.33, 10.47], [-4.58, 6.49, 14.11], [-0.31, 0.28, 17.76], [0.0, 6.49, 6.73], [-1.53, 4.33, 10.47], [-3.07, 2.17, 14.23], [-2.02, 4.76, 18.15], [-0.1, 0.2, 31.67], [-0.32, 3.6, 31.67], [-1.74, 6.23, 31.59], [-3.27, 4.06, 31.59], [-4.09, 6.25, 30.57], [-2.47, 1.86, 30.57], [-1.77, 4.62, 29.09], [-4.79, 3.5, 29.09], [-0.21, 1.89, 29.19], [1.32, 4.06, 29.19], [-2.51, 1.89, 27.9], [-4.04, 6.23, 27.9], [-0.22, 0.27, 26.53], [-0.22, 3.52, 26.53], [-1.75, 6.23, 26.53], [-3.28, 4.06, 26.53], [-4.04, 6.23, 25.21], [-2.51, 1.9, 25.21], [-1.75, 4.6, 23.85], [-4.79, 3.5, 23.88], [-0.22, 1.89, 23.86], [1.31, 4.06, 23.86], [-2.54, 1.91, 22.6], [-4.01, 6.2, 22.62], [-0.15, 0.22, 21.24], [-0.28, 3.56, 21.14], [-1.76, 6.23, 21.24], [-3.3, 4.06, 21.25], [-4.27, 6.38, 20.07], [-2.36, 1.78, 20.06]], "relaxed_positions_A": [[-4.59, 6.49, 6.73], [3.06, 4.33, 10.47], [-4.58, 6.51, 14.11], [-0.38, 0.34, 17.7], [0.0, 6.49, 6.73], [-1.53, 4.33, 10.47], [-3.08, 2.2, 14.27], [-2.06, 4.79, 18.2], [-0.09, 0.18, 31.7], [-0.31, 3.58, 31.7], [-1.73, 6.21, 31.62], [-3.26, 4.04, 31.62], [-4.07, 6.24, 30.6], [-2.45, 1.84, 30.6], [-1.75, 4.6, 29.12], [-4.77, 3.49, 29.12], [-0.2, 1.87, 29.22], [1.33, 4.04, 29.22], [-2.5, 1.88, 27.93], [-4.03, 6.21, 27.93], [-0.2, 0.25, 26.56], [-0.2, 3.5, 26.56], [-1.73, 6.21, 26.56], [-3.26, 4.04, 26.56], [-4.03, 6.21, 25.24], [-2.5, 1.88, 25.24], [-1.72, 4.58, 23.86], [-4.78, 3.49, 23.89], [-0.2, 1.88, 23.91], [1.33, 4.04, 23.91], [-2.51, 1.89, 22.65], [-4.01, 6.2, 22.66], [-0.14, 0.21, 21.22], [-0.26, 3.54, 21.12], [-1.74, 6.22, 21.3], [-3.28, 4.05, 21.31], [-4.26, 6.36, 20.11], [-2.36, 1.77, 20.1]], "largest_force_eV_per_A": 0.013}, "run_times": ["structure search with the learned potential PET-MAD and D3 (38 atoms): 136 s on 16 vCPUs (Intel Xeon).", "r²SCAN+rVV10 relaxation of a slab in our DFT code, 3 runs (8 to 38 atoms): 20 to 388 s each on 16 vCPUs (AMD EPYC, Intel Xeon).", "r²SCAN+rVV10 single point of a slab in our DFT code, 2 runs (8 to 38 atoms): 14 to 89 s each on 16 vCPUs (AMD EPYC).", "r²SCAN+rVV10 relaxation of a slab in our DFT code, 4 runs (30 to 38 atoms): 26 to 137 s each on 16 vCPUs (AMD EPYC, Intel Xeon).", "r²SCAN+rVV10 single point of a slab in our DFT code, 5 runs (30 to 38 atoms): 22 to 92 s each on 16 vCPUs (AMD EPYC, Intel Xeon)."]}